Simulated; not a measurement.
{"formula": "Pr2Mn2O3Se2", "space_group": "I4/mmm", "property": "electric field gradients and quadrupole couplings", "method": {"name": "r²SCAN", "program": "our DFT code", "known_error": "In our tests on 74 crystals, none a known magnet or with a U, 83 quadrupole couplings lay typically 10% from the measured ones, but small ones can be far off, and in four salts with nearly degenerate d orbitals Fe's Mössbauer splittings were mostly 1.6 to 3 times too large."}, "notes": ["The gradients are for atoms at rest. Vzz is the tensor's principal value of largest size. A coupling is the size of eQVzz/h, for the isotope's tabulated quadrupole moment Q (Stone, IAEA, INDC(NDS)-0833, 2021). A site's number counts its element's sites in the structure's order.", "The gradients are those of the magnetic state, whose order, uneven filling of the orbitals or slight distortion can give a site a gradient or an asymmetry that the structure's symmetry forbids. Where it makes a site's atoms differ, the largest is given. An NQR line leaves out the hyperfine field of that order, which would split it.", "Any hyperfine field from the 4f moments of Pr is left out.", "The remaining notes are on the crystal's structure and ground state.", "Pr is calculated as trivalent, with its 4f electrons held in the core, so their moment and levels are left out. Its PAW file is pslibrary's, regenerated with an added f projector that was set by agreement with VASP.", "Pr's filled 4f level can really lie above the anions' bands, and narrow the gap greatly.", "r²SCAN can choose the wrong magnetic order, or give one to a crystal that really has none."], "caution": "The crystal's structure or ground state is in some doubt; see the notes after the results.", "values": {"sites": {"Pr": {"Vzz_1e21_V_per_m2": null}, "Mn": {"Vzz_1e21_V_per_m2": -8.44, "asymmetry": 0.01, "Vzz_axis": "at right angles to c (towards a neighbouring O)", "isotope": "55Mn", "quadrupole_coupling_size_MHz": 67.3, "highest_NQR_line_MHz": 20.2}, "O1": {"Vzz_1e21_V_per_m2": -4.91, "asymmetry": 0.0, "isotope": "17O", "quadrupole_coupling_size_MHz": 3.04, "highest_NQR_line_MHz": 0.912}, "O2": {"Vzz_1e21_V_per_m2": 0.61, "asymmetry": 0.0, "isotope": "17O", "quadrupole_coupling_size_MHz": 0.377, "highest_NQR_line_MHz": 0.113}, "Se": {"Vzz_1e21_V_per_m2": 1.27, "asymmetry": 0.0}}}, "structure": {"cell": {"a": 4.085, "c": 19.135}, "sites": [["Pr", "4e", 0, 0, 0.1874], ["Mn", "4c", 0, 0.5, 0], ["O", "2a", 0, 0, 0], ["O", "4d", 0, 0.5, 0.25], ["Se", "4e", 0, 0, 0.4001]], "relaxed_in": "r²SCAN", "starting_structure": "a calculated one from the Materials Project"}, "ground_state": {"method": "r²SCAN", "program": "our DFT code", "energy_above_hull_meV_per_atom": 0, "magnetic_order_without_4f_moments": "antiferromagnetic"}, "notes_on_the_results": {"notes": ["In 10²¹ V/m², Vzz comes out as +11.1 (asymmetry 0.00) at Pr. That isn't given as a value, since the 4f electrons are frozen as a round shell, which leaves out their own gradient.", "Among the atoms of Mn, Vzz lies along 2 different directions.", "By Löwdin's projections, Mn's d orbitals hold 5.36 electrons, and dxy + dx²−y² − (dxz + dyz)/2 − dz² is −0.01, with z along the axis of Vzz. These counts move charge from anions to cations, so they compare only between sites with like neighbours, and to about 0.03 electron. A positive imbalance makes Vzz more positive, but uneven p orbitals, which aren't counted, often outweigh it.", "The remaining notes are on the crystal's structure and ground state.", "Without a U, the gap in r²SCAN of a compound with moments on an open d shell can be several times too narrow."]}, "run_times": {"this_property": ["Our DFT code, r²SCAN single point with electric field gradients (9 atoms, 243 k-points, spin-polarised): 29 s on 4 vCPUs (AMD EPYC).", "Our DFT code, r²SCAN single point (9 atoms, 243 k-points, spin-polarised): 42 s on 4 vCPUs (AMD EPYC).", "Together these used 4.7 vCPU-minutes."]}}